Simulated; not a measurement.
{"formula": "Ba2MnAs2", "space_group": "Ibam", "property": "shifts of the vibrations at Γ with pressure", "method": {"name": "harmonic modes at Γ, from force constants by displacements in r²SCAN+rVV10, in cells with 2% less and more volume, with the shape and atoms relaxed, in the same magnetic order", "program": "The DFT code, with our own scripts for the modes and their slopes", "known_error": "We haven't tested a magnet's slopes against measurement, but in 14 insulators without moments, half of 62 measured slopes, all under 10 cm⁻¹ per GPa, were met within 0.4."}, "notes": ["A Grüneisen parameter is −d ln ν/d ln V, and a slope is that times the frequency over the bulk modulus, both at zero pressure and 0 K.", "In our tests, two codes' Grüneisen parameters differed by up to 0.15 for lines above 170 cm⁻¹, and mostly by up to 0.4 for those from 90 to 150, and none under 90 was compared. For a line near 90 cm⁻¹ that pressure softens fast, they were −5.9 and −4.4.", "Polar modes are taken at their transverse frequencies.", "The magnetic order lowers the symmetry, and so splits some lines. Their means are given.", "The remaining notes are on the crystal's structure and ground state.", "Without a U, the gap in r²SCAN+rVV10 of a compound with moments on an open d shell can be several times too narrow.", "r²SCAN+rVV10 can choose the wrong magnetic order, or give one to a crystal that really has none."], "structure": {"cell": {"a": 6.999, "b": 13.451, "c": 6.474}, "sites": [["Ba", "8j", 0.1846, 0.3579, 0], ["Mn", "4a", 0, 0, 0.25], ["As", "8j", 0.2025, 0.1069, 0]], "relaxed_in": "r²SCAN+rVV10", "starting_structure": "a calculated one from the Alexandria database"}, "values": {"highest_mode_slope_cm-1_per_GPa": 7.3, "highest_mode_gruneisen_parameter": 1.48, "least_gruneisen_parameter_of_modes_from_50_cm-1": 0.4, "modes": [{"frequency_cm-1": 66, "symmetry": "B3u", "allowed_in": "infrared", "gruneisen_parameter": 1.8, "slope_cm-1_per_GPa": 2.8, "kinetic_energy_and_motion": "Ba 87%"}, {"frequency_cm-1": 70, "symmetry": "B3g", "allowed_in": "Raman", "gruneisen_parameter": 1.1, "slope_cm-1_per_GPa": 1.9, "kinetic_energy_and_motion": "Ba 95%"}, {"frequency_cm-1": 73, "symmetry": "B1g", "allowed_in": "Raman", "gruneisen_parameter": 0.5, "slope_cm-1_per_GPa": 0.8, "kinetic_energy_and_motion": "Ba 68%, As 32%"}, {"frequency_cm-1": 75, "symmetry": "B2u", "allowed_in": "infrared", "gruneisen_parameter": 2.0, "slope_cm-1_per_GPa": 3.5, "kinetic_energy_and_motion": "Ba 86%"}, {"frequency_cm-1": 76, "symmetry": "Ag", "allowed_in": "Raman", "gruneisen_parameter": 1.1, "slope_cm-1_per_GPa": 1.9, "kinetic_energy_and_motion": "Ba 96%"}, {"frequency_cm-1": 77, "symmetry": "B1g", "allowed_in": "Raman", "gruneisen_parameter": 1.3, "slope_cm-1_per_GPa": 2.4, "kinetic_energy_and_motion": "Ba 85%"}, {"frequency_cm-1": 84, "symmetry": "Au", "allowed_in": "neither Raman nor infrared", "gruneisen_parameter": 0.9, "slope_cm-1_per_GPa": 1.7, "kinetic_energy_and_motion": "Ba 96%"}, {"frequency_cm-1": 89, "symmetry": "B1g", "allowed_in": "Raman", "gruneisen_parameter": 2.4, "slope_cm-1_per_GPa": 5.1, "kinetic_energy_and_motion": "As 62%, Ba 34%"}, {"frequency_cm-1": 92, "symmetry": "B2g", "allowed_in": "Raman", "gruneisen_parameter": 1.1, "slope_cm-1_per_GPa": 2.3, "kinetic_energy_and_motion": "Ba 95%"}, {"frequency_cm-1": 94, "symmetry": "Ag", "allowed_in": "Raman", "gruneisen_parameter": 0.7, "slope_cm-1_per_GPa": 1.4, "kinetic_energy_and_motion": "Ba 73%, As 27%"}, {"frequency_cm-1": 99, "symmetry": "B3u", "allowed_in": "infrared", "gruneisen_parameter": 1.8, "slope_cm-1_per_GPa": 4.2, "kinetic_energy_and_motion": "As 68%, Ba 32%"}, {"frequency_cm-1": 99, "symmetry": "B1u", "allowed_in": "infrared", "gruneisen_parameter": 1.6, "slope_cm-1_per_GPa": 3.7, "kinetic_energy_and_motion": "Ba 43%, As 41%, Mn 16%"}, {"frequency_cm-1": 104, "symmetry": "B2u", "allowed_in": "infrared", "gruneisen_parameter": 1.4, "slope_cm-1_per_GPa": 3.3, "kinetic_energy_and_motion": "As 91%"}, {"frequency_cm-1": 113, "symmetry": "B2g", "allowed_in": "Raman", "gruneisen_parameter": 0.4, "slope_cm-1_per_GPa": 1.1, "kinetic_energy_and_motion": "As 64%, Mn 36%"}, {"frequency_cm-1": 114, "symmetry": "Ag", "allowed_in": "Raman", "gruneisen_parameter": 1.9, "slope_cm-1_per_GPa": 5.0, "kinetic_energy_and_motion": "As 69%, Ba 31%"}, {"frequency_cm-1": 116, "symmetry": "B3g", "allowed_in": "Raman", "gruneisen_parameter": 0.6, "slope_cm-1_per_GPa": 1.6, "kinetic_energy_and_motion": "As 70%, Mn 28%"}, {"frequency_cm-1": 124, "symmetry": "B2u", "allowed_in": "infrared", "gruneisen_parameter": 1.2, "slope_cm-1_per_GPa": 3.5, "kinetic_energy_and_motion": "Ba 51%, As 36%"}, {"frequency_cm-1": 131, "symmetry": "B1g", "allowed_in": "Raman", "gruneisen_parameter": 1.0, "slope_cm-1_per_GPa": 3.0, "kinetic_energy_and_motion": "As 59%, Mn 30%"}, {"frequency_cm-1": 132, "symmetry": "B3u", "allowed_in": "infrared", "gruneisen_parameter": 1.3, "slope_cm-1_per_GPa": 4.0, "kinetic_energy_and_motion": "As 67%, Ba 21%"}, {"frequency_cm-1": 155, "symmetry": "Au", "allowed_in": "neither Raman nor infrared", "gruneisen_parameter": 1.2, "slope_cm-1_per_GPa": 4.3, "kinetic_energy_and_motion": "As 96%"}, {"frequency_cm-1": 173, "symmetry": "Ag", "allowed_in": "Raman", "gruneisen_parameter": 1.23, "slope_cm-1_per_GPa": 5.0, "kinetic_energy_and_motion": "As 100%; stretches Mn–As"}, {"frequency_cm-1": 185, "symmetry": "B2g", "allowed_in": "Raman", "gruneisen_parameter": 1.57, "slope_cm-1_per_GPa": 6.8, "kinetic_energy_and_motion": "Mn 61%, As 34%; stretches Mn–As"}, {"frequency_cm-1": 190, "symmetry": "B3g", "allowed_in": "Raman", "gruneisen_parameter": 1.46, "slope_cm-1_per_GPa": 6.4, "kinetic_energy_and_motion": "Mn 70%, As 26%; stretches Mn–As"}, {"frequency_cm-1": 193, "symmetry": "B1u", "allowed_in": "infrared", "gruneisen_parameter": 1.42, "slope_cm-1_per_GPa": 6.4, "kinetic_energy_and_motion": "Mn 73%, As 27%; stretches Mn–As"}, {"frequency_cm-1": 209, "symmetry": "B2u", "allowed_in": "infrared", "gruneisen_parameter": 1.31, "slope_cm-1_per_GPa": 6.4, "kinetic_energy_and_motion": "Mn 64%, As 35%; stretches Mn–As"}, {"frequency_cm-1": 210, "symmetry": "B3u", "allowed_in": "infrared", "gruneisen_parameter": 1.18, "slope_cm-1_per_GPa": 5.8, "kinetic_energy_and_motion": "Mn 69%, As 28%; stretches Mn–As"}, {"frequency_cm-1": 213, "symmetry": "B1g", "allowed_in": "Raman", "gruneisen_parameter": 1.48, "slope_cm-1_per_GPa": 7.3, "kinetic_energy_and_motion": "Mn 59%, As 38%; stretches Mn–As"}], "bulk_modulus_GPa": 43, "percent_change_of_axes_for_1_percent_of_volume": {"a": 0.35, "b": 0.33, "c": 0.32}}, "ground_state": {"method": "r²SCAN+rVV10", "program": "dft", "energy_above_hull_meV_per_atom": 0, "magnetic_order": "antiferromagnetic"}, "notes_on_the_results": {"notes": ["A separate calculation of its harmonic spectrum, by frozen waves, found no imaginary mode at its own wavevectors."]}, "run_times": {"this_property": ["r²SCAN+rVV10 relaxation in a fixed cell, 7 runs (20 atoms, 72 k-points, spin-polarised): from 27 s (1 step) to 53 s (3 steps) on 16 vCPUs (AMD EPYC), summing to 4.8 min.", "r²SCAN+rVV10 finite-difference Γ-point phonons with their ground state, 3 runs (20 atoms, 50 k-points, spin-polarised): 9.3 to 14 min each on 16 vCPUs (Intel Xeon), summing to 35 min.", "Together these used 11 vCPU-hours."]}}